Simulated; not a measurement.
{"formula": "Y2Cu4Ga3Al", "space_group": "P-4m2", "property": "optical response and colour of a metal", "method": {"name": "r²SCAN", "program": "dft", "known_error": "In our tests on 21 metals, its reflectance near 633 nm missed the measured one by 4 percentage points in the median, but by 19 to 28 in copper, TiN and AuAl₂, and in an earlier test by 38 in VN."}, "notes": ["The spectrum is that of independent particles, without local fields or spin–orbit coupling. The free electrons' damping isn't calculated, but taken as 0.1 eV. The transitions between bands are smeared by 0.1 eV, and their lifetimes, which would smooth peaks and dips, are left out.", "A reflectance is a flat surface's at normal incidence, and the colour is that of its mirror reflection in daylight. They and ε are means over polarisations. The film is free-standing and has that mean ε, and the sunlight is AM1.5G. The sphere is far smaller than the wavelength, and a value for a range is a mean over photon energy. The dip is the lowest clear local minimum from 390 to 750 nm, and its place is only rough.", "r²SCAN puts the filled d bands of Cu too high, so any transitions from them begin too low, in a true metal by some tenths of an eV.", "The lowest plasmon is taken as the first energy at which ε₁ rises through zero with an ε₂ under 2, or under 5 if that zero is sharp. The strongest peak of energy loss can lie far higher. Over 8 eV ε₁ often grazes zero, so the plasmon can be many eV wide, and another zero could have counted. Its energy hasn't been tested against measurement."], "structure": {"cell": {"a": 4.076, "c": 10.128}, "sites": [["Y", "2g", 0, 0.5, 0.2455], ["Cu", "1a", 0, 0, 0], ["Cu", "1b", 0.5, 0.5, 0], ["Cu", "2g", 0, 0.5, 0.6358], ["Ga", "1c", 0.5, 0.5, 0.5], ["Ga", "2g", 0, 0.5, 0.8703], ["Al", "1d", 0, 0, 0.5]], "relaxed_in": "r²SCAN", "starting_structure": "a calculated one from the Alexandria database"}, "values": {"unscreened_plasma_energy_of_free_electrons_eV": 5.94, "least_unscreened_plasma_energy_over_polarisations_eV": 5.86, "polarisation_of_plasmon_and_onset": "none, as they are those of the mean ε", "lowest_plasmon_eV": 14.13, "interband_onset_eV": null, "reflectance_percent": {"450 nm": 42, "550 nm": 43, "633 nm": 67, "650 nm": 70}, "permittivity_at_633_nm": {"ε1": -8.7, "ε2": 8.2}, "dip_in_reflectance": {"wavelength_nm": 520, "reflectance_percent": 39}, "interband_ε2": {"0.5 eV": 56, "0.75 eV": 35, "1 eV": 24, "1.25 eV": 21, "1.5 eV": 18, "2 eV": 7.3, "3 eV": 10, "5 eV": 8.6}, "plasmonic_quality_−ε1/ε2_at_633_nm": 1.1, "colour_CIELAB": {"L*": 75, "a*": 16, "b*": 8, "C*": 18}, "sunlight_absorbed_by_an_opaque_piece_percent": 35, "daylight_through_a_10_nm_film_percent": 47, "width_of_hyperbolic_range_eV": 0.0, "absorption_of_a_small_sphere_in_water_um2_per_um3": {"400 to 700 nm": 25, "700 to 1350 nm": 4.4}, "mean_interband_ε2_from_800_to_2500_nm": 29}, "ground_state": {"method": "r²SCAN", "program": "dft", "energy_above_hull_meV_per_atom": 7, "magnetic_order": "none"}, "notes_on_the_results": {"notes": ["The free electrons' plasma energy is 5.94 eV (6.0 across c and 5.9 along c). The mean ε₁ first rises through zero at 2.36 eV, but with an ε₂ of 8.2 that is too damped to count as a plasmon. The lowest zero that is sharp, or has little loss, is the plasmon at 14.13 eV.", "Up to 8 eV, the mean ε₂ of the transitions between bands has a local peak of 11 at 4.0 eV. It is already over 1 at 0.3 eV, the lowest energy that is looked at, so no onset is given. A clear window, in which it stays under 1 just above the plasmon, is looked for only where the plasmon lies under 5 eV.", "Between 0.5 and 5 eV, a small sphere of it in water absorbs with its most prominent peak at 2.20 eV, where its cross-section for each volume is 36 μm² per μm³ and ε is −3.9 + 5.5i for the polarisation that absorbs most. By 5 eV that cross-section has risen further, to 62. The sphere's plasmon needs ε₁ near −3.5 and a small ε₂.", "From 2.57 eV to 3.22 eV, ε₁ is negative for one polarisation and positive for another, and that is the widest of several such stretches. But to count as hyperbolic it has to be larger in size than ε₂ in both, and no such range is 0.05 eV wide. Within that stretch it comes nearest at 2.96 eV, where ε is −1.2 + 10i across c and 2.9 + 10i along c."]}, "run_times": {"this_property": ["r²SCAN single point with independent-particle optics (10 atoms, 384 k-points, 192-point k-mesh for the optics, 134 bands, k·p interpolation between the k-points): 2.0 min on 4 vCPUs (AMD EPYC)."]}}